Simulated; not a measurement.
{"formula": "C12H9ClMnN8", "space_group": "P-1", "property": "effective masses", "method": {"name": "r²SCAN+rVV10 without spin–orbit coupling or phonons, as the bare bands' conductivity masses, averaged over each edge's carriers at 300 K", "program": "The DFT code and BoltzTraP2 26.3.1", "known_error": "We have no test on magnets or on bands as narrow as its electrons' and holes', whose masses depend strongly on the functional, and whose real carriers often hop as small polarons."}, "notes": ["A carrier's mass is the harmonic mean over directions.", "The distance to the next band is the least at one k-point, among the states within 0.1 eV of the edge.", "The moments are held in their order, which a real crystal may have lost at 300 K. Another order, even of nearly the same energy, can halve or double a heavy mass.", "Values are capped at 50 mₑ. A heavier mass is only rough, and the interpolation's noise can make it far too light.", "The remaining notes are on the crystal's structure and ground state.", "r²SCAN makes azides too stable beside N₂. So an azide can seem stable though the real one would release energy by giving off N₂.", "Without a U, the gap in r²SCAN+rVV10 of a compound with moments on an open d shell can be several times too narrow.", "r²SCAN+rVV10 can choose the wrong magnetic order, or give one to a crystal that really has none."], "caution": "Some of these results are doubtful; see the notes after them.", "values": {"electron_mass_mₑ": 9.3, "electron_masses_by_direction_mₑ": {"at 9° from [11−1]": 3.8, "at 25° from a": 20, "at 10° from [011]": "over 50"}, "electron_density_of_states_mass_mₑ": 7.4, "effective_density_of_conduction_states_at_300_K_per_cm3": 5e+20, "distance_to_the_next_conduction_band_of_its_spin_eV": 0.0, "hole_mass_mₑ": "over 50", "hole_masses_by_direction_mₑ": {"along [10−1]": 18, "at 13° from [101]": "over 50", "at 5° from the normal to the ac plane": "over 50"}, "hole_density_of_states_mass_mₑ": 16, "effective_density_of_valence_states_at_300_K_per_cm3": 1.6e+21, "distance_to_the_next_valence_band_of_its_spin_eV": 0.0}, "structure": {"cell": {"a": 7.851, "b": 9.488, "c": 9.789, "alpha": 72.31, "beta": 78.78, "gamma": 80.06}, "sites": [["Mn", "2i", 0.1526, 0.0727, 0.0482], ["C", "2i", -0.0009, 0.2542, 0.2623], ["C", "2i", 0.0793, 0.7061, 0.6119], ["C", "2i", 0.1098, 0.3526, 0.1511], ["C", "2i", 0.1299, 0.9621, 0.663], ["C", "2i", 0.1876, 0.8007, 0.5091], ["C", "2i", 0.2153, 0.9297, 0.5356], ["C", "2i", 0.286, 0.4205, 0.9248], ["C", "2i", 0.3123, 0.5607, 0.9319], ["C", "2i", 0.3688, 0.3733, 0.8036], ["C", "2i", 0.4209, 0.6487, 0.8225], ["C", "2i", 0.4802, 0.4592, 0.6951], ["C", "2i", 0.4945, 0.4035, 0.2946], ["N", "2i", 0.0245, 0.8731, 0.762], ["N", "2i", 0.045, 0.8615, 0.0969], ["N", "2i", 0.0628, 0.7501, 0.1943], ["N", "2i", 0.0801, 0.6421, 0.2877], ["N", "2i", 0.1812, 0.3216, 0.0319], ["N", "2i", 0.349, 0.0002, 0.191], ["N", "2i", 0.3459, 0.0191, 0.876], ["N", "2i", 0.5012, 0.9906, 0.1549], ["H", "2i", 0.0541, 0.6037, 0.5962], ["H", "2i", 0.1266, 0.4533, 0.1763], ["H", "2i", 0.1466, 0.0625, 0.687], ["H", "2i", 0.248, 0.7757, 0.4085], ["H", "2i", 0.2489, 0.6038, 0.022], ["H", "2i", 0.2983, 1.006, 0.457], ["H", "2i", 0.3444, 0.2676, 0.7952], ["H", "2i", 0.4382, 0.7574, 0.828], ["H", "2i", 0.454, 0.5795, 0.397], ["Cl", "2i", 0.3581, 0.2947, 0.4325]], "relaxed_in": "r²SCAN+rVV10", "starting_structure": "a measured one from the Crystallography Open Database"}, "ground_state": {"method": "r²SCAN+rVV10", "program": "dft", "energy_above_hull_meV_per_atom": 337, "magnetic_order": "antiferromagnetic"}, "notes_on_the_results": {"notes": ["Electrons: 3.81 mₑ at 9° from [11−1], 19.7 at 25° from a and 110 at 10° from [011], with a harmonic mean of 9.30. Their density-of-states mass, with all bands and valleys, is 7.37 mₑ. At the edge's own wavevector, the next band of its spin lies 0.06 eV higher. Among the states within 0.1 eV of the edge, that vertical distance falls to zero.", "Holes: 18.3 mₑ along [10−1], 760 at 13° from [101] and 1600 at 5° from the normal to the ac plane, with a harmonic mean of 53. Their density-of-states mass, with all bands and valleys, is 15.6 mₑ. At the edge's own wavevector, the next band of its spin lies 0.01 eV lower. Among the states within 0.1 eV of the edge, that vertical distance falls to zero.", "The gap of these bands, 0.97 eV, is well under HSE06's, 2.20, so their edges may be other states than the real ones, or have other shapes.", "The magnetic cell is twice as large as the crystal's primitive cell. That folds the bands, so the next band can be the same one, brought from another wavevector.", "The remaining notes are on the crystal's structure and ground state.", "Its volume ends 7% smaller than in the measured structure from which it began. The calculation leaves out thermal and zero-point expansion."]}, "run_times": {"this_property": ["r²SCAN+rVV10 single point with band energies, 6 runs (124 atoms, 32 k-points, spin-polarised): from 2.1 min (bands at 1 k-point) to 14 min (bands at 320 k-points) on 16 vCPUs (AMD EPYC), summing to 51 min.", "BoltzTraP2, band interpolation and Boltzmann transport (124 atoms, 16 bands, 364 irreducible k-points): 5 s on 4 vCPUs (AMD EPYC).", "Together these used 14 vCPU-hours."]}}